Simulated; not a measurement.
{"formula": "CuCd2GaTe4", "space_group": "I-42m", "property": "infrared spectrum", "method": {"name": "r²SCAN+rVV10, from the harmonic vibrations at Γ and the Born charges, with the response to a field in r²SCAN", "program": "dft", "known_error": "In our tests of r²SCAN on 200 measured infrared and Raman lines of 41 crystals, half of the frequencies were within 1.6% and nine in ten within 7%, soft ones worst, but no intensity was compared with a measurement."}, "notes": ["By symmetry, the optical modes are 2A1 + 2B1, seen in Raman spectra alone; 4B2 + 6E, seen in both Raman and infrared spectra; and A2, seen in neither.", "The lines are at their harmonic, transverse frequencies. Stability away from Γ wasn't calculated. Only some are described one by one, mostly the strongest. Intensities are areas, averaged over directions and for a mole of the formula as it's written. A relative one has the largest as 100. Brackets give the direction of the field that is absorbed. Only the main shares of the kinetic energy are given. A line with no motion named may still stretch bonds.", "The values leave out spin–orbit coupling.", "The remaining notes are on the crystal's structure and ground state.", "r²SCAN+rVV10 puts Cu's and Ag's filled d levels too high, so such a compound's gap is typically 0.6 to 1.1 eV too narrow, and can close.", "With spin–orbit coupling a gap in r²SCAN+rVV10 is usually too narrow, so it needn't be nearer the real one than the gap without."], "caution": "Some of these results are doubtful; see the notes after them.", "values": {"infrared_active_lines": 10, "strongest_line_cm-1": null}, "structure": {"cell": {"a": 6.219, "c": 12.655}, "sites": [["Cu", "2a", 0, 0, 0], ["Cd", "4d", 0, 0.5, 0.25], ["Ga", "2b", 0, 0, 0.5], ["Te", "8i", 0.246, 0.246, 0.1125]], "relaxed_in": "r²SCAN+rVV10", "starting_structure": "a calculated one from the Materials Project"}, "ground_state": {"method": "r²SCAN+rVV10", "program": "dft", "energy_above_hull_meV_per_atom": 24, "magnetic_order": "none"}, "notes_on_the_results": {"notes": ["The response to a field didn't converge with the k-points. The DFT code puts the error of ε∞ at 0.66. So the spectrum's numbers are only as calculated, and none but the number of lines counts as a value.", "Of the other modes, the infrared spectrum allows those at 60, 68 and 159 cm⁻¹, and forbids those at 51, 127, 128, 141 and 174 cm⁻¹.", "The Born charges, as means over directions and each element's atoms, are 0.88 for Cu, 2.20 for Cd, 2.59 for Ga and −1.97 for Te.", "The highest longitudinal wave lies at 206 cm⁻¹."]}, "run_times": {"this_property": ["r²SCAN+rVV10 finite-difference Γ-point phonons with their ground state (8 atoms, 147 k-points): 3.2 min on 16 vCPUs (AMD EPYC).", "r²SCAN DFPT permittivity and Born charges with their ground state, 2 runs (8 atoms): 9.3 min (147 k-points, 320-point k-mesh for the field's response in a reduced basis) and 16 min (600 k-points, 600-point k-mesh for the field's response in a reduced basis) on 16 vCPUs (Intel Xeon).", "Together these used 7.6 vCPU-hours."]}}